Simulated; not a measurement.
{"formula": "Bi4O3(BO3)2", "space_group": "P2_1/c", "property": "the electronic and static permittivities, Born charges and optical vibrations at Γ", "method": {"name": "the dielectric response, starting from the crystal as relaxed in HSE06", "program": "our DFT code", "run_in": "HSE06", "by_quantity": ["birefringence: HSE06, of the electrons alone, at long wavelengths; in size", "refractive index: HSE06, of the electrons alone, at long wavelengths"], "in_general": "Perturbation theory gives the electronic permittivity and, except in most magnets, the Born charges. Where it can't take the ground state's functional, another stands in. Harmonic vibrations give the ions' part. Against measurements, r²SCAN's electronic permittivity was typically 5% off (HSE06's 2%), at worst 31% high or 66% low, and the top frequency 3%. Across 120 crystals, r²SCAN's static permittivity was typically 4% off below 20, and 21% above. Our DFT code gives the electrons' response and force constants. A repeat uses VASP. Our own scripts take slopes where runs give only forces or Berry phases, impose symmetry and sum rules, find the modes, and apply Gonze and Lee's formulas.", "caveats": ["Our DFT code calculated the response to a field and the vibrations at Γ by perturbation theory in HSE06, for the relaxed crystal. The force constants come from a coarser k-mesh than usual, and are corrected by the change that r²SCAN shows between the two. The field's k-mesh was a little too coarse. So the response is corrected by two thirds of the change that r²SCAN shows from that mesh to a converged one, since HSE06's electronic permittivity changed by about that share in our tests.", "Those differ slightly, which adds to the error of any difference between the runs, and can by itself fail a check."]}, "caution": "Some of these results are doubtful; see the notes after them.", "values": {"electronic_permittivity": 4.63, "static_permittivity": null, "refractive_index": 2.152, "birefringence": 0.046, "lowest_optical_vibration_at_Γ_in_cm⁻¹": 19, "highest_vibration_at_Γ_without_the_longitudinal_shift_in_cm⁻¹": 1362, "highest_vibration_at_Γ_with_the_longitudinal_shift_in_cm⁻¹": 1365}, "structure": {"cell": {"a": 11.167, "b": 6.672, "c": 11.11, "beta": 90.67}, "sites": [["Bi", "4e", 0.0066, 0.0805, 0.1564], ["Bi", "4e", 0.1552, 0.5712, 0.0206], ["Bi", "4e", 0.3037, 0.0542, 0.9857], ["Bi", "4e", 0.4952, 0.015, 0.3484], ["B", "4e", 0.2529, 0.2376, 0.7648], ["B", "4e", 0.2743, 0.7328, 0.2445], ["O", "4e", -0.0021, 0.6087, 0.8991], ["O", "4e", 0.1153, 0.595, 0.5033], ["O", "4e", 0.157, 0.6792, 0.2181], ["O", "4e", 0.1806, 0.2315, 0.8658], ["O", "4e", 0.2125, 0.1855, 0.158], ["O", "4e", 0.311, 0.7279, 0.8595], ["O", "4e", 0.3516, 0.7593, 0.6476], ["O", "4e", 0.3656, 0.1626, 0.7818], ["O", "4e", 0.4216, 0.1542, 0.5117]], "relaxed_in": "HSE06", "starting_structure": "a measured one from the Crystallography Open Database"}, "notes_on_the_results": {"notes": ["Our DFT code calculated the response to a field and the vibrations at Γ by perturbation theory in HSE06, for the relaxed crystal. The force constants come from a coarser k-mesh than usual, and are corrected by the change that r²SCAN shows between the two. The field's k-mesh was a little too coarse. So the response is corrected by two thirds of the change that r²SCAN shows from that mesh to a converged one, since HSE06's electronic permittivity changed by about that share in our tests. Uncorrected, its mean is 4.57.", "Electronic permittivity ε∞, with the ions held: 4.52 along b, and from 4.66 to 4.72 in the plane of a and c, with a mean of 4.63. Well below the gap and above the vibrations, the mean gives a refractive index of 2.152, and the birefringence is 0.046.", "Born charges in e, as means over directions, with their range over an element's sites: Bi +4.34 to +4.68, B +2.20 to +2.23, O −2.75 to −2.25.", "The static permittivity is too unsure to count as a result. A polar vibration, at 19 cm⁻¹, is too near zero to tell whether the crystal would distort, since for such a vibration a real frequency under 26 cm⁻¹ can't be told from an imaginary one. As calculated, the static permittivity would be 413 along b, and from 18.0 to 52.5 in the plane of a and c, with a mean of 161. The polar vibrations' mean frequency, weighted by what each adds and taken over inverse squares, is only roughly 21 cm⁻¹.", "Optical vibrations at Γ, without the longitudinal shift, run from 19 to 1362 cm⁻¹, and number 177. The lowest one's kinetic energy is 57% Bi and 39% O, and the highest one's 74% B and 26% O. With the field that a long polar wave brings, the highest frequency in any direction is 1365 cm⁻¹."], "on_the_method": {"caveats": ["The static permittivity is too unsure to count as a result. A polar vibration, at 19 cm⁻¹, is too near zero to tell whether the crystal would distort, since for such a vibration a real frequency under 26 cm⁻¹ can't be told from an imaginary one."]}}, "run_times": {"this_calculation": ["Our DFT code, HSE06 DFPT Γ-point phonons with their ground state (60 atoms, 8 k-points): 62 min on 32 vCPUs (AMD EPYC).", "Our DFT code, r²SCAN DFPT Γ-point phonons with their ground state, 2 runs (60 atoms): 3.3 min (8 k-points) and 3.9 min (12 k-points) on 16 vCPUs.", "Our DFT code, HSE06 single point (60 atoms, 4 k-points): 66 s on 16 vCPUs (AMD EPYC).", "Our DFT code, HSE06 DFPT permittivity and Born charges with their ground state (60 atoms, 4 k-points): 19 min on 32 vCPUs (AMD EPYC).", "Our DFT code, r²SCAN DFPT permittivity and Born charges with their ground state (60 atoms, 4 k-points): 2.9 min on 16 vCPUs (AMD EPYC).", "Our DFT code, r²SCAN DFPT permittivity and Born charges with their ground state (60 atoms, 12 k-points, further k-points of its own for the field's response): 59 s on 16 vCPUs (Intel Xeon).", "Together these used 46 vCPU-hours."]}}